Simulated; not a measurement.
{"formula": "Fe2Pt", "space_group": "C2/m", "property": "Bader charges", "method": {"name": "r²SCAN, with Bader's analysis of the density", "program": "our DFT code", "known_error": "In our tests on over 100 crystals, our DFT code's and VASP's mean charges of an element differed by 0.01 e in the median, and by about 0.3 e at most, in perchlorates, where our DFT code's match a calculation with all the electrons."}, "notes": ["Sites are numbered by element in the order of the structure's list, and are given only where an element's atoms differ by 0.05 e or more.", "A Bader charge is not an oxidation state: in a salt it's usually smaller, and in an alloy it also counts how the atoms share the space.", "Our own script averages the atoms' charges, and gives any maximum of the density on a bond between two like atoms of a non-metal or metalloid to those atoms.", "Electrons between the atoms, as in an electride, count as an atom's unless the density has a maximum there.", "The values leave out spin–orbit coupling.", "The remaining notes are on the crystal's structure and ground state.", "r²SCAN puts the magnetic metals Cr, Fe and Co too low in energy beside many of their compounds, so one that has been made can seem unstable, most of all where that element is among its competing phases.", "r²SCAN can give a metal moments that are too large, or that the real one lacks, and can choose the wrong order."], "structure": {"cell": {"a": 8.516, "b": 3.638, "c": 5.445, "beta": 107.34}, "sites": [["Fe", "2a", 0, 0, 0], ["Fe", "2c", 0, 0, 0.5], ["Fe", "4i", 0.3348, 0, 0.1696], ["Pt", "4i", 0.3373, 0, 0.6778]], "relaxed_in": "r²SCAN", "starting_structure": "a calculated one from the Alexandria database"}, "values": {"mean_charges_e": {"Fe": 0.53, "Pt": -1.05}, "charges_of_unlike_sites_e": {"Fe1": 0.45, "Fe2": 0.59, "Fe3": 0.53}, "mean_basin_volumes_Å3": {"Fe": 10.8, "Pt": 18.6}}, "ground_state": {"method": "r²SCAN", "program": "our DFT code", "energy_above_hull_meV_per_atom": 43, "magnetic_order": "ferromagnetic"}, "notes_on_the_results": {"notes": ["The remaining notes are on the crystal's structure and ground state.", "Another structure of this formula, one from Alexandria in space group I4_1/amd, lies 9 meV per atom below the crystal."]}, "run_times": {"this_property": ["Our DFT code, r²SCAN single point with Bader charges (6 atoms, 1,323 k-points, spin-polarised): 46 s on 16 vCPUs (AMD EPYC)."]}}